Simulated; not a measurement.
{"formula": "Na3In3OsO8", "space_group": "R-3m", "property": "refractive index and optical absorption", "method": {"name": "r²SCAN by independent particles, moved to HSE06's gap, without excitons, local fields, phonons or spin–orbit coupling", "program": "dft", "known_error": "In our test on PbTe, whose gap spin–orbit coupling nearly closes, this method falsely made it a solar cell of 28% efficiency."}, "notes": ["Spin–orbit coupling, which is left out, may change the gap and this spectrum.", "The onsets share the error of HSE06's gap. In our one test on a magnet of a 4d or 5d metal HSE06's gap was about 2 eV wider than the measured one, and in 44 magnetic insulators of 3d metals it missed by 0.7 eV on average.", "Coordinates of k are in the reciprocal axes of the conventional cell.", "The remaining notes are on the crystal's structure and ground state.", "With spin–orbit coupling a gap in r²SCAN is usually too narrow, so it needn't be nearer the real one than the gap without.", "The magnetic orders were compared without spin–orbit coupling, which is strong on Os, and can change which is lowest.", "r²SCAN can choose the wrong magnetic order, or give one to a crystal that really has none."], "caution": "Some of these results are doubtful; see the notes after them.", "structure": {"cell": {"a": 6.462, "c": 16.23}, "sites": [["Na", "9d", 0.5, 0, 0.5], ["In", "9e", 0.5, 0, 0], ["Os", "3a", 0, 0, 0], ["O", "6c", 0, 0, 0.262], ["O", "18h", 0.1545, 0.8455, 0.0655]], "relaxed_in": "r²SCAN", "starting_structure": "a calculated one from the Alexandria database"}, "values": {"refractive_index_at_long_wavelengths": 2.18, "electronic_permittivity": 4.81, "refractive_index_at_589_nm": 1.87, "refractive_index_at_589_nm_by_polarisation": {"across c": 1.88, "along c": 1.87}, "birefringence_at_long_wavelengths": 0.444, "birefringence_at_589_nm": 0.012, "abbe_number": null, "onset_of_direct_absorption_at_1_per_μm_eV": 1.32, "onset_above_band_gap_eV": 0.23, "onset_of_direct_absorption_at_10_per_μm_eV": 1.37, "direct_absorption_at_589_nm_per_μm": 0, "efficiency_of_an_ideal_solar_cell_0.5_μm_thick_by_direct_absorption_percent": 16.7}, "ground_state": {"method": "r²SCAN", "program": "dft", "energy_above_hull_meV_per_atom": 63, "magnetic_order": "ferromagnetic", "kind_of_order_is_decided_in_this_method": false}, "notes_on_the_results": {"notes": ["Spin–orbit coupling takes much of r²SCAN's gap, so this spectrum, which lacks it, may be far from the real one.", "Every transition is moved up by 0.92 eV, which makes the least direct gap 1.32 eV, as in HSE06. The band gap in HSE06 is 1.09 eV, and without phonons nothing is absorbed between the two.", "The transition across r²SCAN's least direct gap, at the zone-boundary point k = (0.5, 0, 0.5), is forbidden or nearly so: its Kane energy 2|p|²/m is under 0.01 eV. No transition at that point up to 3.0 eV higher has a mean Kane energy of 1 eV. But absorption is strong just above that gap, so the transition across the least direct gap doesn't describe the edge.", "The polarisations' onsets lie close together: their spread, from where one reaches 1 per μm to where all do, is 0.02 eV.", "Up to 8 eV, the mean ε₂, smoothed by 0.1 eV, has 5 peaks, of which the lowest in energy and the most prominent are 6.2 at 1.4 eV, 2.4 at 4.5 eV, 3.4 at 6.6 eV and 4.5 at 8.0 eV.", "The mean index rises by 0.4140 from 656 to 486 nm, for an Abbe number of 2.1, which doesn't count, since the crystal absorbs at or near those wavelengths.", "The mean indices, the absorption, its onsets and the efficiency are from n and k averaged over the three principal polarisations, whose permittivities are the eigenvalues of the complex tensor. The electronic permittivity is the mean of those eigenvalues in the static limit, and so needn't be the mean index squared.", "Sunlight (AM1.5G) offers 44.4 mA/cm² above the band gap of 1.09 eV, of which a film 500 nm thick on a mirror, with no reflection at its front, absorbs 23.4 by direct transitions. With only the radiative loss of a perfect absorber with that gap, a film's efficiency would be 16.7%. That is as uncertain as the absorption near the edge.", "The shift exceeds the gap that it corrects, so the strength of the absorption near the edge is uncertain. Where that absorption is strong, the index is uncertain too, even at long wavelengths. A first run for the transitions at the least direct gap, which isn't listed, settled in another electronic state. It was repeated from the ground state's saved density, and its time includes finding that density again. That density is from an SCF without the optical output, with a smearing of 0.05 eV, starting moments of up to 1.06 μB (the ground state's reach 1.06) and the setting algorithm: direct_min, after 3 other starts had missed the state. The listed iterations are the optical run's alone. In a magnet one shift for all transitions is crude, and those within an ion's own shell, which colour many such crystals, are missing. If p, d or f levels of Os form a band edge, spin–orbit coupling mixes them, which can brighten a weak or forbidden transition, though not one that parity forbids.", "HSE06 can hold up moments and open a false gap in a compound of a 4d or 5d metal that is really a metal, as many ruthenates and molybdates are.", "The remaining notes are on the crystal's structure and ground state.", "The magnetic order is undecided, since the lowest states are too close to rank with confidence.", "Without a U, the gap in r²SCAN of a compound with moments on an open d shell can be several times too narrow.", "By the formula's charges, its Os has four 5d electrons, and in an octahedron spin–orbit coupling usually leaves such an ion with no moment (J = 0). So the real crystal may well have no moments on Os, and no order of them. In our tests K₂OsBr₆ and Ba₂YIrO₆ kept their moments even with the coupling, though both are really non-magnetic (Warzanowski et al., doi:10.1103/PhysRevB.108.125120, 2023; and Hammerath et al., arXiv:1707.06027, 2017)."]}, "run_times": {"this_property": ["HSE06 single point with band energies (15 atoms, 50 k-points, bands at 3 k-points, spin-polarised): 2.2 min on 16 vCPUs (Intel Xeon).", "PBEsol+U single point, 2 runs (15 atoms, 16 k-points, spin-polarised): 6 to 7 s each on 4 vCPUs (Intel Xeon).", "PBEsol+U search for the lowest filling of the orbitals (15 atoms, 16 k-points, spin-polarised, light settings): 84 s on 4 vCPUs (Intel Xeon).", "HSE06 single point with band energies (15 atoms, 50 k-points, bands at 3 k-points, spin-polarised): 60 s on 16 vCPUs (AMD EPYC).", "r²SCAN single point with independent-particle optics (15 atoms, 6×6×6 k-mesh, 115 bands, k·p interpolation between the k-points, spin-polarised): 2.3 min on 4 vCPUs (Intel Xeon).", "r²SCAN single point with independent-particle optics (15 atoms, 6×6×6 k-mesh, 1 k-point for the optics, 23 empty bands, spin-polarised): 3.0 min on 16 vCPUs (Intel Xeon).", "Together these used 1.9 vCPU-hours."]}}